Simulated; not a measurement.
{"formula": "Zr3Ti2Cu3", "space_group": "Immm", "property": "electric field gradients and quadrupole couplings", "method": {"name": "r²SCAN", "program": "dft", "known_error": "In our tests on 74 crystals, none a known magnet or with a U, 83 quadrupole couplings lay typically 10% from the measured ones, but small ones can be far off, and in four salts with nearly degenerate d orbitals Fe's Mössbauer splittings were mostly 1.6 to 3 times too large."}, "notes": ["The gradients are for atoms at rest. Vzz is the tensor's principal value of largest size. A coupling is the size of eQVzz/h, for the isotope's tabulated quadrupole moment Q (Stone, IAEA, INDC(NDS)-0833, 2021). A site's number counts its element's sites in the structure's order.", "The gradients are those of the magnetic state, whose order, uneven filling of the orbitals or slight distortion can give a site a gradient or an asymmetry that the structure's symmetry forbids. Where it makes a site's atoms differ, the largest is given. An NQR line leaves out the hyperfine field of that order, which would split it.", "The remaining notes are on the crystal's structure and ground state.", "r²SCAN can give a metal moments that are too large, or that the real one lacks, and can choose the wrong order."], "caution": "Some of these results are doubtful; see the notes after them.", "values": {"sites": {"Zr1": {"Vzz_1e21_V_per_m2": 1.72, "asymmetry": 0.06, "isotope": "91Zr", "quadrupole_coupling_size_MHz": 7.32, "highest_NQR_line_MHz": 2.19}, "Zr2": {"Vzz_1e21_V_per_m2": -2.01, "asymmetry": 0.36, "isotope": "91Zr", "quadrupole_coupling_size_MHz": 8.57, "highest_NQR_line_MHz": 2.51}, "Ti": {"Vzz_1e21_V_per_m2": -1.92, "asymmetry": 0.39, "isotope": "49Ti", "quadrupole_coupling_size_MHz": 11.4, "highest_NQR_line_MHz": 2.41}, "Cu1": {"Vzz_1e21_V_per_m2": -0.87, "asymmetry": 0.87, "Vzz_axis": "along b", "isotope": "63Cu", "quadrupole_coupling_size_MHz": 4.61, "highest_NQR_line_MHz": 2.58}, "Cu2": {"Vzz_1e21_V_per_m2": 1.13, "asymmetry": 0.43, "Vzz_axis": "along a", "isotope": "63Cu", "quadrupole_coupling_size_MHz": 6.01, "highest_NQR_line_MHz": 3.1}}}, "structure": {"cell": {"a": 3.23, "b": 4.552, "c": 18.857}, "sites": [["Zr", "2a", 0, 0, 0], ["Zr", "4j", 0.5, 0, 0.3768], ["Ti", "4i", 0, 0, 0.2413], ["Cu", "2c", 0.5, 0.5, 0], ["Cu", "4j", 0.5, 0, 0.1318]], "relaxed_in": "r²SCAN", "starting_structure": "a calculated one from the Alexandria database"}, "ground_state": {"method": "r²SCAN", "program": "dft", "energy_above_hull_meV_per_atom": 65, "magnetic_order": "ferrimagnetic"}, "notes_on_the_results": {"notes": ["By Löwdin's projections, Cu1's d orbitals hold 9.66 electrons, and dxy + dx²−y² − (dxz + dyz)/2 − dz² is 0.00, with z along the axis of Vzz; Cu2's d orbitals hold 9.65 electrons, and dxy + dx²−y² − (dxz + dyz)/2 − dz² is 0.00, with z along the axis of Vzz. These counts move charge from anions to cations, so they compare only between sites with like neighbours, and to about 0.03 electron. A positive imbalance makes Vzz more positive, but uneven p orbitals, which aren't counted, often outweigh it.", "At Zr1, Zr2 and Ti, a coarser mesh of k-points may change the gradient by up to a quarter, or by 0.04 × 10²¹ V/m² where it is small.", "Where the asymmetry is near 1, Vzz's sign and axis say little."]}, "run_times": {"this_property": ["r²SCAN single point with electric field gradients, 2 runs (8 atoms, spin-polarised): 68 s (1,620 k-points) and 2.1 min (3,125 k-points) on 16 vCPUs (AMD EPYC).", "r²SCAN single point (8 atoms, 784 k-points, spin-polarised): 32 s on 16 vCPUs (AMD EPYC).", "Together these used 61 vCPU-minutes."]}}